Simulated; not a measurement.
{"formula": "GaAl3N4", "space_group": "P-43m", "property": "infrared spectrum", "method": {"name": "r²SCAN, from the harmonic vibrations at Γ and the Born charges", "program": "dft", "known_error": "In our tests of r²SCAN on 200 measured infrared and Raman lines of 41 crystals, half of the frequencies were within 1.6% and nine in ten within 7%, soft ones worst, but no intensity was compared with a measurement."}, "notes": ["By symmetry, the optical modes are A1 + E, seen in Raman spectra alone; 4T2, seen in both Raman and infrared spectra; and 2T1, seen in neither.", "Only a few kinds of bond are examined in naming a mode's motion, so it may also stretch others.", "The lines are at their harmonic, transverse frequencies. Stability away from Γ wasn't calculated. Intensities are areas, averaged over directions and for a mole of the formula as it's written. A relative one has the largest as 100, and is null where symmetry forbids the line. Only the main shares of the kinetic energy are given.", "The remaining notes are on the crystal's structure and ground state.", "The gap in r²SCAN is typically 20 to 30% too narrow, by our tests."], "caution": "Some of these results are doubtful; see the notes after them.", "structure": {"cell": {"a": 4.401}, "sites": [["Ga", "1a", 0, 0, 0], ["Al", "3c", 0, 0.5, 0.5], ["N", "4e", 0.2555, 0.2555, 0.2555]], "relaxed_in": "r²SCAN", "starting_structure": "a calculated one from the Open Quantum Materials Database"}, "values": {"infrared_active_lines": 4, "strongest_line_cm-1": 671, "its_intensity_km_per_mol": 4079, "total_intensity_km_per_mol": 7912, "highest_polar_longitudinal_frequency_cm-1": 874, "lines": [{"frequency_cm-1": 254, "symmetry": "T2", "relative_intensity": 0, "raman_active": true, "kinetic_energy": "Ga 53%, Al 33%"}, {"frequency_cm-1": 346, "symmetry": "T1", "relative_intensity": null, "raman_active": false, "kinetic_energy": "Al 82%, N 18%"}, {"frequency_cm-1": 535, "symmetry": "T2", "relative_intensity": 9, "raman_active": true, "kinetic_energy": "Al 65%, N 23%"}, {"frequency_cm-1": 623, "symmetry": "T2", "relative_intensity": 84, "raman_active": true, "kinetic_energy": "N 64%, Al 35%", "motion": "stretches Ga–N and Al–N"}, {"frequency_cm-1": 668, "symmetry": "T1", "relative_intensity": null, "raman_active": false, "kinetic_energy": "N 82%, Al 18%", "motion": "stretches Al–N"}, {"frequency_cm-1": 671, "symmetry": "T2", "relative_intensity": 100, "raman_active": true, "kinetic_energy": "N 72%, Al 28%", "motion": "stretches Al–N"}, {"frequency_cm-1": 708, "symmetry": "A1", "relative_intensity": null, "raman_active": true, "kinetic_energy": "N 100%", "motion": "stretches Ga–N"}, {"frequency_cm-1": 724, "symmetry": "E", "relative_intensity": null, "raman_active": true, "kinetic_energy": "N 100%", "motion": "stretches Al–N"}]}, "ground_state": {"method": "r²SCAN", "program": "dft", "energy_above_hull_meV_per_atom": 20, "magnetic_order": "none"}, "notes_on_the_results": {"notes": ["The second strongest line, at 623 cm⁻¹, is 84% as strong as the strongest, so a small error could make them change places.", "The Born charges, as means over directions and each element's atoms, are 2.54 for Ga, 2.57 for Al and −2.56 for N. A flat surface's strongest phonon polariton, at which the permittivity is −1, lies at 838 cm⁻¹.", "The remaining notes are on the crystal's structure and ground state.", "Another structure of this formula, one from Alexandria in space group Pmn2_1, lies 18 meV per atom below the crystal."]}, "run_times": {"this_property": ["r²SCAN DFPT Γ-point phonons, permittivity and Born charges with their ground state (8 atoms, 5×5×5 k-mesh, further k-points of its own for the field's response): 20 s on 4 vCPUs (AMD EPYC)."]}}